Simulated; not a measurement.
{"material": "amorphous Ge₂₅P₆Se₆₉", "family": "selector and phase-change alloys", "design": {"base": "Se", "second": "P", "second_percent": 6, "third": "Ge", "third_percent": 25, "fourth": null, "fourth_percent": 0}, "nominal_atomic_percent": {"Ge": 25.0, "P": 6.0, "Se": 69.0}, "method": "A learned potential (a NEP) cooled 6 melts of about 100 atoms (starting temperature 1200 K) at 0.7 K/ps, under 0.3 GPa, and another, PET-MAD, annealed them. r²SCAN+rVV10 then relaxed each glass's atoms and volume at 0 K. The melts were cooled under a load, which was chosen to bring six trial glasses near their measured densities. So fast a quench leaves more disorder than a real glass has, and the composition may really crystallise or unmix. VASP then calculated the cells in r²SCAN+rVV10 at one k-point, without spin. A cell counts as relaxed if no force is over 0.15 eV/Å. A learned potential proposes how the ions follow a strain or a field, and directions in which it slides are pinned. That can leave one cell's modulus a fifth too high. The moduli are Voigt's averages, an upper bound. Neighbours are counted within 0.4 Å of the sum of their covalent radii but not across four-membered rings, and their means are over the atoms. The mean bond length averages each kind of bond's median. The formation energy is from the elements' crystals and molecules, whose runs had their own cutoff and k-meshes, with no correction. The electrons' responses are plain r²SCAN's. The spectrum is of independent electrons on a finer mesh, with the empty bands raised by HSE06's shift. Tauc's line is fitted where α is 100,000 to 400,000 per cm. The index is at 1550 nm, from that spectrum alone. The index leaves out the defects' absorption, below the Tauc gap or under 0.25 eV in r²SCAN. A nearly gapless cell's index can be a fifth from the others'.", "check_against_measurements": {"summary": "Against measurements on chalcogenide films and glasses, this method's mean error, and its root-mean-square error in a change, were: density 3% low and 4% (32 cases, and 1 with no value); Young's modulus 14% low and 20% (32 cases); index 7% high and 11% (18 cases); dielectric constant κ 4% high and 24% (8 cases, and 2 with no value); Tauc gap 22% low and 29% (27 cases). Over amorphous materials of all sorts, they were 1% high and 2% for 50 bond lengths, and 1% high and 13% for 53 coordination numbers. Between like materials the Tauc gap did no better than predicting no change. There were too few cases to judge dielectric constant κ. No formation energy or thermal conductivity was compared.", "properties": {"density": {"bar": "met", "least_change_taken_as_resolved": "10%"}, "Young's modulus": {"bar": "missed, with an error in a change of 20%, against a bar of 13% and 44% for predicting no change", "least_change_taken_as_resolved": "22%"}, "refractive index": {"bar": "missed, with an error in a change of 11%, against a bar of 3.5% and 22% for predicting no change", "least_change_taken_as_resolved": "13%"}, "mean bond length": {"bar": "missed, with an error in a change of 2.7% among films, against a bar of 2% and 22% for predicting no change", "least_change_taken_as_resolved": "4%"}, "mean coordination number": {"bar": "missed, with an error in a change of 13% (15% among films), against a bar of 10% and 69% for predicting no change", "least_change_taken_as_resolved": "17%"}}, "failed": {"Tauc gap, between like materials": "an error in a change of 29%, against a bar of 9% and 24% for predicting no change"}}, "remarks": ["Tauc's line is fitted to the cells' mean r²SCAN spectrum of independent electrons, raised by that much, where α is 100,000 to 400,000 cm⁻¹."], "density_g_per_cm3": {"mean": 4.04, "standard_error": 0.03, "cells": 6}, "youngs_modulus_gpa": {"mean": 13.764, "standard_error": 0.759, "cells": 6}, "refractive_index": {"mean": 2.467, "standard_error": 0.02, "cells": 4}, "static_dielectric_constant": {"mean": 8.145, "standard_error": 0.366, "cells": 4}, "tauc_gap_ev": {"mean": 1.68, "standard_error": 0.018, "cells": 4}, "mean_coordination": {"mean": 2.563, "standard_error": 0.003, "cells": 6}, "mean_bond_length_angstrom": {"mean": 2.365, "standard_error": 0.001, "cells": 6}, "formation_energy_ev_per_atom": {"mean": -0.149, "standard_error": 0.002, "cells": 6}, "reuss_lower_bound_on_youngs_modulus_gpa": 11.38, "neighbours": {"Ge": {"P": {"number": 0.02, "median_distance_angstrom": 2.413}, "Se": {"number": 3.927, "median_distance_angstrom": 2.381}}, "P": {"Ge": {"number": 0.083, "median_distance_angstrom": 2.413}, "P": {"number": 0.111, "median_distance_angstrom": 2.239}, "Se": {"number": 3.028, "median_distance_angstrom": 2.286}}, "Se": {"Ge": {"number": 1.423, "median_distance_angstrom": 2.381}, "P": {"number": 0.263, "median_distance_angstrom": 2.286}, "Se": {"number": 0.314, "median_distance_angstrom": 2.354}}}, "spectrum": {"note": "Near and below the gap it includes the defect states that so fast a quench leaves.", "photon_energy_ev": [0.7, 1.2, 1.7, 2.2, 2.7, 3.2, 3.7, 4.2, 4.7], "epsilon_2": [0.0, 0.0, 0.058, 0.991, 2.859, 4.737, 5.542, 5.541, 6.026]}, "notes_on_the_results": {"remarks": ["HSE06's highest filled and lowest empty levels at Γ, which may be a defect's, lie 1.97, 1.81, 1.56, 1.86 eV apart in the cells. It puts the six levels on each side of the gap 0.59 eV further apart, on average, than r²SCAN does.", "The cells' own indices are 2.483, 2.407, 2.501, 2.475, and those cells' mean density is 4.045 g/cm³."]}, "run_times": ["melt and quench on a learned NEP in LAMMPS, and an anneal on PET-MAD-S 1.6, 6 runs (100 atoms): 729 to 1,016 s each on 4 vCPUs (AMD EPYC, Intel Xeon).", "r²SCAN+rVV10 relaxation in VASP, 6 runs (100 atoms): 513 to 3,297 s each on 16 vCPUs (AMD EPYC, Intel Xeon).", "r²SCAN response to a field in VASP, 4 runs (100 atoms): 1,672 to 2,158 s each on 16 vCPUs (AMD EPYC, Intel Xeon).", "r²SCAN+rVV10 force constants in VASP, 4 runs (100 atoms): 520 to 640 s each on 16 vCPUs (AMD EPYC, Intel Xeon).", "r²SCAN+rVV10 elastic constants in VASP, 6 runs (100 atoms): 613 to 1,649 s each on 16 vCPUs (AMD EPYC).", "HSE06 levels in VASP, 4 runs (100 atoms): 154 to 266 s each on 16 vCPUs (AMD EPYC).", "r²SCAN optical spectrum in VASP, 4 runs (100 atoms): 566 to 1,015 s each on 16 vCPUs (AMD EPYC)."]}